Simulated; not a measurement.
{"formula": "Ir4SiP", "space_group": "P4/mmm", "property": "electron–phonon coupling and superconductivity", "method": {"name": "Harmonic phonons and their coupling to the electrons by linear response in r²SCAN, without spin–orbit coupling, and then the isotropic Eliashberg equations, with an assumed μ* of 0.13, the conventional value (arXiv:cond-mat/9604124), which we take at the phonons' root mean square energy", "program": "dft", "known_error": "In our tests on 39 superconductors it gave 0.3 to 5.5 times the measured transition temperature, and typically 1.3 times, on 20 its λ was typically 1.5 times the value inferred from experiment, and a few metals that hardly superconduct, or don't, got transitions of up to 12 K."}, "notes": ["The mesh of phonons stands for a supercell 11 Å wide. The electrons' smearing of 0.4 eV, with which the phonons were calculated, can hide a weak charge-density wave. For the sums over the Fermi surface, the phonons and their coupling were interpolated onto a much denser mesh.", "With an eighth of the points on the mesh for the Fermi surface, λ comes out within 1%, and the transition within 0.1 K. The full mesh's density of states is within 3% of the converged one. The phonons' own mesh wasn't refined. At q = (0.5, 0, 0), q = (0.5, 0, 0.5), q = (0.5, 0.5, 0) and q = (0.5, 0.5, 0.5) in the reciprocal axes of the cell that is given, where a distortion would double the primitive cell, the phonons are merely interpolated, so an instability there could be missed.", "Spin–orbit coupling is left out, which may matter with Ir.", "A transition temperature of zero means that none was found down to 0.1 K.", "Our own script gets the gap at 0 K, which is Δ and not 2Δ, from the isotropic transition by Mitrović's fit, the coherence length from that gap, and the penetration depth from λ and the plasma energy, as means over directions for a crystal without defects."], "caution": "Some of these results are doubtful; see the notes after them.", "values": {"electron_phonon_coupling_lambda": 0.39, "lambda_by_the_element_that_moves": {"Ir": 0.33, "Si": 0.03, "P": 0.03}, "three_lowest_branches_share_of_lambda_percent": 30, "most_strongly_coupled_share_of_the_zone_that_gives_half_of_lambda_percent": 39, "superconducting_temperature_K": 0.25, "superconducting_temperature_at_other_mu_star_K": {"0.10": 0.6, "0.16": 0}, "superconducting_temperature_anisotropic_K": 0.47, "superconducting_temperature_by_mcmillans_formula_K": 0.29, "superconducting_temperature_by_allen_and_dynes_formula_K": 0.3, "superconducting_gap_meV": 0.037, "london_penetration_depth_nm": 28, "coherence_length_nm": 3200, "sommerfeld_coefficient_with_phonon_enhancement_mJ_per_K2_per_mol_of_formula_units": 12, "states_of_both_spins_at_fermi_level_per_eV_per_atom": 0.61, "plasma_energy_eV": 8.5, "root_mean_square_fermi_speed_1e6_m_per_s": 0.81, "coupling_weighted_logarithmic_mean_phonon_energy_meV": 16, "coupling_weighted_root_mean_square_phonon_energy_meV": 22, "lambda_times_mean_square_phonon_energy_meV2": 190, "phonon_energy_below_which_half_of_lambda_lies_meV": 17, "highest_phonon_energy_meV": 51}, "structure": {"cell": {"a": 3.942, "c": 5.582}, "sites": [["Ir", "4i", 0, 0.5, 0.2533], ["Si", "1a", 0, 0, 0], ["P", "1d", 0.5, 0.5, 0.5]], "relaxed_in": "r²SCAN", "starting_structure": "a calculated one from the Open Quantum Materials Database"}, "ground_state": {"method": "r²SCAN", "program": "dft", "energy_above_hull_meV_per_atom": 0, "magnetic_order": "none"}, "notes_on_the_results": {"notes": ["The anisotropic transition temperature is from equations that let the gap vary over the Fermi surface, and follow the density of states away from the Fermi level. At a quarter of that temperature, the middle 90% of the states at the Fermi level have gaps of 0.028 to 0.088 meV, a spread of 99% of their mean. With a transition under 1 K, that spread is unsure, and isn't among the values."]}, "run_times": {"this_property": ["r²SCAN single point, 2 runs (6 atoms): 5 s (96 k-points) and 9 s (972 k-points) on 4 vCPUs (Intel Xeon).", "r²SCAN relaxation (6 atoms, 490 k-points, 4 steps): 10 s on 4 vCPUs (Intel Xeon).", "r²SCAN relaxation (6 atoms, 972 k-points, 3 steps): 6 s on 16 vCPUs (Intel Xeon).", "r²SCAN DFPT electron–phonon coupling with its ground state, Boltzmann resistivity and Eliashberg equations (6 atoms, 486 k-points, 18-point q-mesh, 9,216-point fine k- and q-mesh): 5.4 min on 60 vCPUs (Intel Xeon).", "Together these used 5.5 vCPU-hours."]}}